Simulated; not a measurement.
{"formula": "TbPdGe2", "space_group": "Immm", "property": "electric field gradients and quadrupole couplings", "method": {"name": "r²SCAN", "program": "our DFT code", "known_error": "In our tests on 74 crystals, 83 quadrupole couplings of various elements lay typically 10% from the measured ones, and within 25% four times in five, though small ones can be far off."}, "notes": ["The gradients are for atoms at rest. Vzz is the tensor's principal value of largest size. A coupling is the size of eQVzz/h, for the isotope's tabulated quadrupole moment Q (Stone, IAEA, INDC(NDS)-0833, 2021). A site's number counts its element's sites in the structure's order.", "The gradient at Pd is what is left of large parts that cancel. In our repeats of gradients over 0.3 × 10²¹ V/m² that passed our other checks, our DFT code's and VASP's sizes differed by over a quarter at 3 of 36 sites of Pd and 12 of 55 of Pt.", "In our tests on five metals of lanthanides with 4f in the core, each relaxed in both codes, our DFT code's and VASP's gradients at atoms other than the lanthanide and Pt differed by up to a quarter, and small ones and their asymmetries by more.", "Any hyperfine field from the 4f moments of Tb is left out.", "The remaining notes are on the crystal's structure and ground state.", "Tb is calculated as trivalent, with its 4f electrons held in the core, so their moment and levels are left out. Its PAW file is pslibrary's, regenerated with an added f projector that was set by agreement with VASP."], "caution": "Some of these results are doubtful; see the notes after them.", "values": {"sites": {"Tb1": {"Vzz_1e21_V_per_m2": null}, "Tb2": {"Vzz_1e21_V_per_m2": null}, "Pd": {"Vzz_1e21_V_per_m2": 3.76, "asymmetry": 0.7, "isotope": "105Pd", "quadrupole_coupling_size_MHz": 60.1, "highest_NQR_line_MHz": 16.7}, "Ge1": {"Vzz_1e21_V_per_m2": -9.87, "asymmetry": 0.08, "Vzz_axis": "along b", "isotope": "73Ge", "quadrupole_coupling_size_MHz": 46.8, "highest_NQR_line_MHz": 7.8}, "Ge2": {"Vzz_1e21_V_per_m2": 2.98, "asymmetry": 0.68, "Vzz_axis": "along c (towards a neighbouring Ge)", "isotope": "73Ge", "quadrupole_coupling_size_MHz": 14.1, "highest_NQR_line_MHz": 2.26}, "Ge3": {"Vzz_1e21_V_per_m2": 10.5, "asymmetry": 0.13, "Vzz_axis": "at 90° to its shortest bond (to Pd)", "isotope": "73Ge", "quadrupole_coupling_size_MHz": 49.6, "highest_NQR_line_MHz": 8.26}}}, "structure": {"cell": {"a": 4.31, "b": 8.721, "c": 16.424}, "sites": [["Tb", "4g", 0, 0.2422, 0], ["Tb", "4i", 0, 0, 0.2012], ["Pd", "8l", 0, 0.2488, 0.352], ["Ge", "4i", 0, 0, 0.4263], ["Ge", "4j", 0.5, 0, 0.0737], ["Ge", "8l", 0, 0.3501, 0.1985]], "relaxed_in": "r²SCAN", "starting_structure": "a calculated one from the Materials Project"}, "ground_state": {"method": "r²SCAN", "program": "our DFT code", "energy_above_hull_meV_per_atom": 3, "magnetic_order_without_4f_moments": "none"}, "notes_on_the_results": {"notes": ["In 10²¹ V/m², Vzz comes out as +5.91 (asymmetry 0.49) at Tb1 and −3.09 (asymmetry 0.39) at Tb2. That isn't given as a value, since the 4f electrons are frozen as a round shell, which leaves out their own gradient.", "By Löwdin's projections, Ge1's p orbital along the axis of Vzz holds 1.07 electrons, and the two across it 0.88 each on average; Ge2's p orbital along the axis of Vzz holds 0.93 electrons, and the two across it 1.10 each on average; Ge3's p orbital along the axis of Vzz holds 0.83 electrons, and the two across it 1.00 each on average. These counts move charge from anions to cations, so they compare only between sites with like neighbours, and to about 0.03 electron. In our tests an imbalance of under 0.2 electron followed the gradient poorly.", "At Pd, a coarser mesh of k-points may change the gradient by up to a quarter, or by 0.04 × 10²¹ V/m² where it is small.", "The remaining notes are on the crystal's structure and ground state.", "Learned potentials relaxed some other structures of this formula and put them higher, and DFT didn't calculate them, so one may still be lower."]}, "run_times": {"this_property": ["Our DFT code, r²SCAN single point with electric field gradients, 2 runs (16 atoms): 18 s (288 k-points) and 27 s (648 k-points) on 16 vCPUs (AMD EPYC).", "Our DFT code, r²SCAN single point (16 atoms, 288 k-points): 24 s on 16 vCPUs (AMD EPYC).", "Together these used 18 vCPU-minutes."]}}